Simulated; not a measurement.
{"title": "Cl* + H* → HCl(g), at the two atoms of one dimer (C–Cl and C–H) on otherwise H-covered diamond(001)-2×1", "sort": "recombinative desorption", "process": "epitaxy on diamond from the vapour, or its doping, pretreatment or contamination", "equation": "Cl* + H* → HCl(g)", "surface": "H-covered diamond(001)-2×1: rows of dimers, eight to a cell. Each dangling bond bears H, except at the reacting site. The site is the two atoms of one dimer (C and C), of which the first bears Cl and the second H. In the equation, * marks a group on the surface.", "series": [{"series": "recombinative desorption, as the crystal changes (reaction: Cl* + H* → HCl(g); face: (001)-2×1; cover of the other sites: H; site: the two atoms of one dimer)", "what_changes": "the crystal", "here": "diamond, at the two atoms of one dimer (C–Cl and C–H)"}, {"series": "recombinative desorption, as the reaction changes (crystal: diamond; face: (001)-2×1; cover of the other sites: H; site: the two atoms of one dimer)", "what_changes": "the reaction", "here": "Cl* + H* → HCl(g), at the two atoms of one dimer (C–Cl and C–H)"}, {"series": "recombinative desorption, as the face changes (reaction: Cl* + H* → HCl(g); crystal: diamond; cover of the other sites: H)", "what_changes": "the face", "here": "(001)-2×1, at the two atoms of one dimer (C–Cl and C–H)"}], "method": {"slab": "The slab has 7 atomic layers, and was built at the bulk's r²SCAN+rVV10 lattice constants. Its lowest two layers are held, as is the underside's ending of H on dimers. The top's reconstruction and cover were chosen, and weren't tested against others. For this record DFT relaxed all but the 48 held atoms of the slab's 144 (C₁₁₂H₃₁Cl), in a periodic cell of 10.06 by 10.06 Å at 90° (1.01 nm²) that is 22.5 Å high.", "dft": "Plane-wave PAW DFT in our DFT code, with a cutoff of 510 eV (around which the plane waves fade out), a 2×2 mesh of k-points shifted from Γ by 0.5 and 0.5 of a step, Gaussian smearing of 0.02 eV and a dipole correction. Each gas is one molecule in a box, at the same cutoff. Structures were converged on r²SCAN+rVV10's own forces, to 0.03 eV/Å unless a doubt says otherwise, by our optimiser, in which a learned potential only chooses the next point. Each energy is then a single point with a search for lower electronic states, magnetic ones included. The values in HSE06-D3(BJ), rev-vdW-DF2 and RPBE are such single points on r²SCAN+rVV10's structures, and not those methods' own minima or saddles. RPBE has no dispersion term, so can put a state that dispersion binds, as it does a large adsorbed molecule, far too high.", "search": "Paths were searched with the potential PET-MAD (PET-MAD-S 1.6, learned from r²SCAN without spin), with D3(BJ) added. From 3 choices of reacting atoms it relaxed 95 poses with the bonds half made, tried to climb from 3 of them to saddles, and drove the bonds from 26 other starts, and found 3 paths, repeats included. One of the lowest paths was then tried in DFT. Each saddle has a negative curvature in DFT, and was followed down on both sides. A lower path, or another reaction altogether, may exist.", "clusters": "A value “on a cluster” is the slab's in HSE06-D3(BJ), plus the named method's less HSE06-D3(BJ)'s on C9H13Cl, which is cut from each structure around the reacting atoms, with H on its 12 cut bonds. A gas is its own cluster. Those runs are our DFT code's, all-electron and scalar-relativistic, with the functionals in x2c-TZVPPall with added diffuse functions, and with no counterpoise correction. CCSD(T) is on restricted Hartree–Fock orbitals, with a frozen core and frozen natural orbitals, in x2c-TZVPPall, and MP2 adds the step to x2c-QZVPPall with diffuse functions, without extrapolating. Whatever the cluster leaves out, such as most of a molecule's binding by dispersion, stays the hybrid's. As a test of the cut, the change from r²SCAN+rVV10 to HSE06-D3(BJ) in the reaction energy differs by 0.04 eV between cluster and slab, or 1% of that value.", "zero_point_terms": "They are harmonic, from the vibrations of 8 atoms at and around the reacting bonds, with all the others held. Each is for r²SCAN+rVV10's own states, and needn't suit a method whose value is between others."}, "known_errors": ["This sort of step missed our check against measurements. Against 6 measured barriers to the desorption of H₂ from Si, Ge and diamond, and of HCl and HBr from Ge, with zero-point terms added and the lowest of our mechanisms for each, r²SCAN+rVV10 was off by 0.33 eV on average (15% of their mean size), and too high in 4. On the same structures the error was 0.34 eV (15%) in HSE06-D3(BJ), 0.43 eV (19%) in rev-vdW-DF2, 0.49 eV (21%) in RPBE. Of 8 differences over 0.3 eV between those cases, r²SCAN+rVV10 had the right sign in 8, and was off by 0.63 eV (39%) on average. Most of the references rest on desorption peaks with an assumed prefactor, and are uncertain by about 15%. The largest misses, on diamond, are each for one mechanism. ", "In 94 random steps of this kind, a second search with two to four times the tries found a path more than 0.1 eV lower, or one with no barrier, in 6, where barriers averaged 1.0 eV. Six slower ones hadn't ended, and neither search can find a mechanism that wasn't among its routes.", "On our structures, mostly of non-metals, VASP's single points repeated 133 of r²SCAN+rVV10's barriers to 0.008 eV on average (1% of their mean size), and 159 reaction energies to 0.012 eV (1%). A finer k-mesh moved such values by under 0.01 eV on average (under 1%), and by 0.17 eV at most.", "Energies are electronic ones, extrapolated to no smearing, with no zero-point, thermal or entropy terms and no spin–orbit coupling. They hold for this slab and coverage, and the slab's size wasn't varied for this case."], "reacting_bonds": {"site_and_mechanism": "the two groups join and leave", "bonds_to_form": ["Cl144–H143"], "bonds_to_break": ["C7–H143"], "pairs_that_the_search_drew_together": ["C7–Cl144"], "bonds_free_to_break_or_stay": ["C6–Cl144"]}, "outcome": "One saddle was found on the path. After that the atoms had to be dragged into the product's bonding, and fell out of it when they were let go, so the path's end is no minimum. The path's end lies 0.32 eV above the saddle, so the whole step needs more than its barrier. The path's largest rise is from the surface before the step to the products apart.", "values": [{"quantity": "barrier, for a part of the step", "definition": "The energy of the saddle less that of the surface before the step.", "eV": {"r²SCAN+rVV10": 2.67, "CCSD(T) on a cluster": 3.11, "HSE06-D3(BJ)": 2.87, "rev-vdW-DF2": 2.54, "RPBE": 2.16, "ωB97M-V on a cluster": 3.0}, "agreement": "The slab's 3 methods with dispersion span 0.33 eV, or 12% of r²SCAN+rVV10's value.", "zero_point_term_to_add_eV": {"r²SCAN+rVV10": -0.1}}, {"quantity": "largest rise", "definition": "Each method's own largest rise from one state to a later one, between the reactants and the products, among the states that it calculated. In r²SCAN+rVV10 it's from the surface before the step to the products apart.", "eV": {"r²SCAN+rVV10": 3.23, "CCSD(T) on a cluster": 3.11, "HSE06-D3(BJ)": 3.33, "rev-vdW-DF2": 3.03, "RPBE": 2.41, "ωB97M-V on a cluster": 3.27}, "agreement": "The slab's 3 methods with dispersion span 0.30 eV, or 9% of r²SCAN+rVV10's value.", "zero_point_term_to_add_eV": {"r²SCAN+rVV10": -0.19}}, {"quantity": "reaction energy", "definition": "The energy of the products apart less that of the surface before the step. It's negative where the step releases energy. The surface after is the lowest of 2 relaxed forms.", "eV": {"r²SCAN+rVV10": 3.23, "CCSD(T) on a cluster": 3.09, "HSE06-D3(BJ)": 3.33, "rev-vdW-DF2": 3.03, "RPBE": 2.41, "ωB97M-V on a cluster": 3.27}, "agreement": "The slab's 3 methods with dispersion agree on the sign, and span 0.30 eV, or 9% of r²SCAN+rVV10's value. RPBE, without dispersion, has the same sign as r²SCAN+rVV10.", "zero_point_term_to_add_eV": {"r²SCAN+rVV10": -0.19}}], "notes": ["Where two minima follow each other on the path, the saddle between them wasn't located. They can differ in conformation or in bonding.", "No rate is given, since the barrier or the vibrations that were calculated don't support one."], "states": {"about": "All of these are r²SCAN+rVV10's, unless a key names another method. An atom's number is its place in the cell, and a bonded neighbour is any atom within about 1.3 times the sum of the covalent radii, which at a saddle can be a mere contact. Energies count from the surface before the step, with any arriving gas far away. An imaginary wavenumber is from DFT's curvature along a direction that the optimiser's model gave, so its size is a lower limit. Stiff vibrations are the harmonic ones above 1300 cm⁻¹, of the atoms around the reacting bonds alone. A slab's gap and edges are those of the whole thin slab at its k-points, surface states and underside included, so they aren't the material's own. Those points omit Γ, so they can overstate even the slab's gap, and serve only to compare states. Where a molecule has no bound empty level, its LUMO is a state of its box. The dipole is the whole cell's, and is positive where its positive end is on top.", "in_order": [{"state": "the surface before the step", "is": "a minimum", "energy_eV": 0.0, "lengths_Å": {"Cl144–H143": 2.71, "C7–H143": 1.09, "C7–Cl144": 2.81, "C6–Cl144": 1.82}, "stiff_vibrations_per_cm": [1301, 3058], "bonded_neighbours_Å": {"C6": "C26 1.55, C22 1.55, C7 1.62, Cl144 1.82", "C7": "H143 1.09, C27 1.54, C23 1.54, C6 1.62", "H143": "C7 1.09", "Cl144": "C6 1.82"}, "bader_charges_e": {"C6": 0.1, "C7": 0.02, "H143": 0.0, "Cl144": -0.33}, "gap_eV": {"r²SCAN+rVV10": 4.56, "HSE06-D3(BJ)": 4.91}, "band_edges_from_the_vacuum_eV": {"r²SCAN+rVV10": {"highest_filled": -5.09, "lowest_empty": -0.53}, "HSE06-D3(BJ)": {"highest_filled": -5.56, "lowest_empty": -0.64}}, "dipole_e_Å": -0.13}, {"state": "the path's start", "is": "a minimum", "energy_eV": 0.0, "lengths_Å": {"Cl144–H143": 2.71, "C7–H143": 1.09, "C7–Cl144": 2.81, "C6–Cl144": 1.82}}, {"state": "the saddle", "is": "a saddle", "energy_eV": 2.67, "lengths_Å": {"Cl144–H143": 2.0, "C7–H143": 1.13, "C7–Cl144": 3.05, "C6–Cl144": 3.56}, "angles_deg": {"C7–H143–Cl144": 152, "C6–Cl144–H143": 34}, "imaginary_wavenumber_per_cm": 68, "stiff_vibrations_per_cm": [1315, 2442], "bonded_neighbours_Å": {"C6": "C22 1.47, C26 1.47, C7 1.52", "C7": "H143 1.13, C6 1.52, C27 1.55, C23 1.55", "H143": "C7 1.13", "Cl144": "none"}, "bader_charges_e": {"C6": -0.01, "C7": -0.05, "H143": 0.2, "Cl144": -0.69}, "gap_eV": {"r²SCAN+rVV10": 0.55, "HSE06-D3(BJ)": 1.32}, "dipole_e_Å": -1.24}, {"state": "intermediate 1", "is": "a minimum", "energy_eV": 2.51, "lengths_Å": {"Cl144–H143": 1.89, "C7–H143": 1.16, "C7–Cl144": 3.05, "C6–Cl144": 4.03}}, {"state": "the path's end", "is": "no minimum, but the point to which the atoms were dragged", "energy_eV": 3.0, "lengths_Å": {"Cl144–H143": 1.29, "C7–H143": 2.96, "C7–Cl144": 4.19, "C6–Cl144": 4.76}}, {"state": "the surface after the step", "is": "a minimum", "stiff_vibrations_per_cm": [1385], "bonded_neighbours_Å": {"C6": "C7 1.39, C26 1.52, C22 1.52", "C7": "C6 1.39, C23 1.52, C27 1.52"}, "bader_charges_e": {"C6": -0.1, "C7": -0.1}, "gap_eV": {"r²SCAN+rVV10": 2.7, "HSE06-D3(BJ)": 3.6}, "band_edges_from_the_vacuum_eV": {"r²SCAN+rVV10": {"highest_filled": -4.63, "lowest_empty": -1.93}, "HSE06-D3(BJ)": {"highest_filled": -5.03, "lowest_empty": -1.43}}, "dipole_e_Å": -0.06}, {"state": "the leaving gas", "is": "a molecule of HCl", "lengths_Å": {"Cl144–H143": 1.28}, "stiff_vibrations_per_cm": [2971], "bonded_neighbours_Å": {"H143": "Cl144 1.28", "Cl144": "H143 1.28"}, "bader_charges_e": {"H143": 0.29, "Cl144": -0.29}, "homo_lumo_gap_eV": {"r²SCAN+rVV10": 7.77, "HSE06-D3(BJ)": 8.29}}]}, "structures": {"about": "Positions in Å of the reacting groups and the atoms that hold them, with the vacuum along +z. The slab is periodic in its plane, so two bonded atoms may be printed a cell apart. The minima and saddles are r²SCAN+rVV10's.", "the path's start": "C6 4.25 3.77 12.18; C7 5.87 3.77 12.17; C22 3.86 2.50 11.40; C23 6.21 2.50 11.38; C26 3.86 5.05 11.40; C27 6.21 5.05 11.38; H143 6.27 3.77 13.18; Cl144 3.66 3.77 13.90", "the saddle": "C6 4.31 3.77 11.96; C7 5.82 3.77 12.16; C22 3.83 2.50 11.40; C23 6.21 2.49 11.38; C26 3.83 5.04 11.40; C27 6.21 5.05 11.38; H143 6.10 3.73 13.25; Cl144 5.78 3.15 15.14", "the surface after the step": "C6 4.34 3.77 12.05; C7 5.72 3.77 12.05; C22 3.86 2.49 11.40; C23 6.20 2.49 11.40; C26 3.86 5.06 11.40; C27 6.20 5.06 11.40"}, "run_times": ["relaxations with the learned potential PET-MAD and D3(BJ) (144 atoms): 42 s on 8 vCPUs (AMD EPYC).", "search for the step's paths with the learned potential PET-MAD and D3(BJ) (144 atoms): 4,628 s on 16 vCPUs (AMD EPYC).", "r²SCAN+rVV10 relaxation in our DFT code, with the learned potential PET-MAD choosing the steps, 3 runs (142 to 144 atoms): 49 to 117 s each on 16 vCPUs (AMD EPYC, Intel Xeon).", "r²SCAN+rVV10 single point in our DFT code, with a search for lower electronic states, 8 runs (142 to 144 atoms): 105 to 620 s each on 16 vCPUs (AMD EPYC, Intel Xeon, Intel Xeon 6975P-C).", "r²SCAN+rVV10 search for saddles and their ends in our DFT code, with the learned potential PET-MAD choosing the steps (144 atoms): 2,876 s on 16 vCPUs (AMD EPYC).", "r²SCAN+rVV10 relaxation of a molecule in our DFT code, with the learned potential PET-MAD choosing the steps (2 atoms): 24 s on 8 vCPUs (AMD EPYC).", "r²SCAN+rVV10 single point of a molecule in our DFT code, with a search for lower electronic states (2 atoms): 17 s on 8 vCPUs (AMD EPYC 9755).", "rev-vdW-DF2 single point of a molecule in our DFT code, with a search for lower electronic states (2 atoms): 14 s on 8 vCPUs (AMD EPYC 9755).", "RPBE single point of a molecule in our DFT code, with a search for lower electronic states (2 atoms): 5 s on 8 vCPUs (AMD EPYC 9755).", "HSE06-D3(BJ) single point of a molecule in our DFT code, with a search for lower electronic states (2 atoms): 11 s on 8 vCPUs (AMD EPYC 9755).", "rev-vdW-DF2 single point in our DFT code, with a search for lower electronic states (144 atoms): 58 s on 16 vCPUs (AMD EPYC).", "RPBE single point in our DFT code, with a search for lower electronic states (144 atoms): 37 s on 16 vCPUs (AMD EPYC).", "HSE06-D3(BJ) single point in our DFT code, with a search for lower electronic states (144 atoms): 20 s on one H100.", "rev-vdW-DF2 single points on 2 structures in our DFT code, with a search for lower electronic states (144 atoms): 490 s on 16 vCPUs (Intel Xeon).", "RPBE single points on 2 structures in our DFT code, with a search for lower electronic states (144 atoms): 371 s on 16 vCPUs (Intel Xeon).", "HSE06-D3(BJ) single points on 2 structures in our DFT code, with a search for lower electronic states (144 atoms): 42 s on one H100.", "r²SCAN+rVV10 force constants by finite differences in our DFT code, 3 runs (142 to 144 atoms): 364 to 2,726 s each on 16 vCPUs (Intel Xeon).", "r²SCAN+rVV10 force constants by finite differences in our DFT code (2 atoms): 26 s on 8 vCPUs (AMD EPYC 9755).", "single points of a molecule or a capped cluster in HSE06-D3(BJ), ωB97M-V, r²SCAN+rVV10, in a triple-zeta basis, in our DFT code, 4 runs (2 to 23 atoms): 3 to 25 s each on 8 vCPUs (AMD EPYC, AMD EPYC 9755, Intel Xeon).", "CCSD(T) of a molecule or a capped cluster in a triple-zeta basis, with MP2 in a quadruple-zeta one, in our DFT code, 2 runs (23 atoms): 97 to 163 s each on 32 vCPUs (AMD EPYC, Intel Xeon).", "CCSD(T) of a molecule or a capped cluster in a triple-zeta basis, with MP2 in a quadruple-zeta one, in our DFT code (21 atoms): 123 s on 16 vCPUs (AMD EPYC).", "CCSD(T) of a molecule or a capped cluster in a triple-zeta basis, with MP2 in a quadruple-zeta one, in our DFT code (2 atoms): 5 s on 8 vCPUs (Intel Xeon)."]}